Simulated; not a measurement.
{"formula": "LiSrAs", "space_group": "Pnma", "property": "Seebeck coefficient against doping and temperature", "of": {"carriers": "holes"}, "method": {"name": "Boltzmann equation at a constant relaxation time, on r²SCAN's bands with spin–orbit coupling", "program": "The DFT code and BoltzTraP2 26.3.1", "known_error": "In our only tests with gaps over 1 eV in r²SCAN, on three oxides and TiCoSb, whose gaps reach 2.2 eV, it fell short of all 14 measured coefficients, typically by a third. Our checks add no k-points between the lines that a note describes, so a value can occasionally be off by several times what they show, above all where many bands cross near an edge, as in a supercell."}, "notes": ["Each mass is that of one parabolic band with as many holes and the same conductivity or Seebeck coefficient.", "The values without an axis are for grains of all orientations side by side.", "While one sign of carrier conducts, the coefficient depends on how the relaxation time changes with energy, and not on its length. The second set of values has scattering in proportion to the density of states, which in doped crystals missed measurements by more, nearly always falling short, and sometimes had the wrong sign.", "Doping only moves the Fermi level in the static crystal's bands, which is crude at 10²¹ per cm³. Phonon drag and polarons are left out, and whether the crystal can be so doped or so heated isn't calculated.", "The remaining notes are on the crystal's structure and ground state.", "The gap in r²SCAN is typically 20 to 30% too narrow, by our tests."], "caution": "Some of these results are doubtful; see the notes after them.", "values": {"net_doping_per_cm3": [1e+18, 1e+19, 1e+20, 1e+21], "seebeck_coefficient_microvolt_per_K": {"300 K": [407, 224, 97, 37], "600 K": [535, 341, 171, 71], "900 K": [610, 414, 230, 99]}, "seebeck_coefficient_with_scattering_by_density_of_states_microvolt_per_K": {"300 K": [326, 144, 44, 7], "600 K": [440, 248, 93, 15], "900 K": [511, 316, 139, 27]}, "seebeck_coefficient_by_axis_microvolt_per_K": {"a": {"300 K": [384, 200, 82, 34], "600 K": [508, 315, 154, 65], "900 K": [587, 391, 212, 90]}, "b": {"300 K": [438, 254, 110, 40], "600 K": [561, 365, 186, 77], "900 K": [631, 434, 247, 111]}, "c": {"300 K": [427, 243, 103, 37], "600 K": [548, 353, 176, 69], "900 K": [617, 420, 233, 94]}}, "conductivity_over_relaxation_time_1e18_per_ohm_m_s": {"300 K": [0.057, 0.54, 4.5, 31], "600 K": [0.047, 0.46, 4.2, 31], "900 K": [0.041, 0.4, 3.8, 29]}, "conductivity_over_relaxation_time_by_axis_1e18_per_ohm_m_s": {"a": {"300 K": [0.089, 0.8, 5.1, 29], "600 K": [0.059, 0.57, 4.6, 28], "900 K": [0.046, 0.45, 4.0, 27]}, "b": {"300 K": [0.037, 0.38, 4.1, 33], "600 K": [0.039, 0.39, 3.9, 33], "900 K": [0.037, 0.37, 3.7, 32]}, "c": {"300 K": [0.045, 0.45, 4.4, 31], "600 K": [0.042, 0.42, 4.1, 30], "900 K": [0.039, 0.38, 3.7, 29]}}, "undoped_seebeck_coefficient_microvolt_per_K": {"900 K": -75}, "undoped_seebeck_coefficient_with_scattering_by_density_of_states_microvolt_per_K": {"900 K": 182}, "undoped_seebeck_coefficient_by_axis_microvolt_per_K": {"a": {"900 K": 249}, "b": {"900 K": -382}, "c": {"900 K": 109}}, "undoped_conductivity_over_relaxation_time_1e18_per_ohm_m_s": {"900 K": 0.00079}, "undoped_conductivity_over_relaxation_time_by_axis_1e18_per_ohm_m_s": {"a": {"900 K": 0.00066}, "b": {"900 K": 0.0011}, "c": {"900 K": 0.00063}}, "undoped_carriers_of_each_sign_per_cm3": {"900 K": 9300000000000000.0}, "fermi_level_below_the_valence_band_top_eV": {"300 K": [-0.05, 0.01, 0.12, 0.38], "600 K": [-0.18, -0.06, 0.09, 0.37], "900 K": [-0.34, -0.15, 0.04, 0.34]}, "conductivity_mass_in_electron_masses": {"300 K": [0.49, 0.52, 0.62, 0.91], "600 K": [0.6, 0.61, 0.67, 0.92], "900 K": [0.7, 0.7, 0.74, 0.97]}, "seebeck_mass_in_electron_masses": {"300 K": [0.51, 0.55, 0.75, 1.2], "600 K": [0.69, 0.7, 0.8, 1.2], "900 K": [0.82, 0.83, 0.89, 1.2]}, "highest_power_factor_over_relaxation_time_1e10_W_per_m_K2_s": {"300 K": 4.3, "600 K": 15, "900 K": 29}, "doping_at_that_power_factor_per_cm3": {"300 K": 1e+20, "600 K": 1e+21, "900 K": 9e+20}, "seebeck_coefficient_at_that_power_factor_microvolt_per_K": {"300 K": 95, "600 K": 71, "900 K": 106}, "with_a_coefficient_of_at_least_100_microvolt_per_K": {"highest_power_factor_over_relaxation_time_1e10_W_per_m_K2_s": {"300 K": 4.3, "600 K": 14}, "doping_at_that_power_factor_per_cm3": {"300 K": 9e+19, "600 K": 4e+20}, "seebeck_coefficient_at_that_power_factor_microvolt_per_K": {"300 K": 100, "600 K": 100}}, "gap_of_these_bands_eV": 1.44}, "structure": {"cell": {"a": 7.632, "b": 4.512, "c": 8.086}, "sites": [["Li", "4c", 0.1533, 0.25, 0.0702], ["Sr", "4c", 0.0078, 0.25, 0.7036], ["As", "4c", 0.2764, 0.25, 0.4048]], "relaxed_in": "r²SCAN", "starting_structure": "a measured one from the Crystallography Open Database"}, "ground_state": {"method": "r²SCAN", "program": "dft", "energy_above_hull_meV_per_atom": 0, "magnetic_order": "none"}, "notes_on_the_results": {"notes": ["The bands have a gap of 1.44 eV, against a gap of 1.50 eV without spin–orbit coupling.", "Within 0.3 eV of their top, the valence bands have maxima at Γ (one valley) and at Γ (one valley, 0.08 eV lower).", "The sums count the calculated bands' states within 1.2 eV of the band edges, with BoltzTraP2's limit on the Fermi function's argument (fd._FD_XMAX) set to 60. For the second set, our script finds the mean squared velocity at each energy in bins of 0.005 meV, on up to eight randomly shifted k-meshes.", "BoltzTraP2 interpolated the bands from 582 k-points that symmetry leaves distinct, and misses further points near the edges by about 1 meV. The crystal's lattice planes lie up to 8.1 Å apart, so each k-point near a band edge was put on a line of 12 across the zone, at right angles to those planes. As a check, the sums were repeated with lines of half as many, and with a Fourier series that is smoother from one line to the next, each time with other random shifts. That changes the given tables of Seebeck coefficients and conductivities by 4% or less, with a coefficient's size taken as at least 86 μV/K and at most 500.", "The undoped values hang on the gap, and the coefficient above all on the assumption that electrons and holes have the same relaxation time. At 900 K the two sets disagree even in its sign, so the bands alone don't settle it. At 900 K they hold only for a perfect crystal, since a real one's defects can outnumber so few carriers. At 300 and 600 K so few carriers cross the gap that they aren't given.", "The highest power factor is sought among the dopings of 10¹⁷ to 10²¹ per cm³ that give the coefficient the carriers' own sign, and leave the Fermi level within 0.5 eV of the gap. At 600 K it is still rising at one of those limits. At 300 and 600 K its coefficient is under 100 μV/K in size, so the carriers' own conduction of heat would leave a poor thermoelectric."]}, "run_times": {"this_property": ["r²SCAN+SOC single point with band energies, 4 runs (12 atoms, 45 k-points): from 8 s (bands at 4 k-points) to 30 s (bands at 103 k-points) on 16 vCPUs (AMD EPYC), summing to 69 s.", "r²SCAN+SOC single point with band energies, 2 runs (12 atoms, 45 k-points, bands at 184 k-points): 2.3 to 3.9 min each on 16 vCPUs (Intel Xeon).", "BoltzTraP2, band interpolation and Boltzmann transport, 3 runs (12 atoms, 10 bands): from 16 s to 45 s (both of those: 582 irreducible k-points) on 4 vCPUs (AMD EPYC), summing to 91 s.", "BoltzTraP2, band interpolation and search for valleys (12 atoms, 10 bands, 220 irreducible k-points): 10 s on 4 vCPUs (AMD EPYC).", "Together these used 2.1 vCPU-hours."]}}